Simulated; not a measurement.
{"formula": "BeGeSb2", "space_group": "I-42d", "property": "surface energy and band edges", "of": {"face": "(1 0 1)", "termination": "half a plane of Sb, with Be at 0.65 Å beneath it as cut"}, "method": {"name": "r²SCAN+rVV10 on a slab, with HSE06 for the band edges that are marked so", "program": "dft", "known_error": "In our tests on ten faces, ionisation energies were on average 0.4 eV off in HSE06 and 0.8 in r²SCAN, and up to 1.1 and 1.7 too low (MgO), and seven faces' affinities 0.3 and 0.4 eV off on average, and up to 0.9 and 1.2; the surface energy is untested."}, "notes": ["The cut leaves half of one plane on each side, and a face that ends in a whole plane can have very different values.", "The cut breaks 7.8 Be–Sb (2.44 Å) and 2.6 Ge–Sb (2.64 Å) bonds per nm², for the two new faces together.", "The slab is bare and stoichiometric. A learned potential (PET-OMat) chose its cut and starting positions, from which r²SCAN+rVV10 relaxed it, with its middle held. A reconstruction may have been missed.", "The remaining notes are on the crystal's structure and ground state.", "With spin–orbit coupling a gap in r²SCAN+rVV10 is usually too narrow, so it needn't be nearer the real one than the gap without."], "caution": "Some of these results are doubtful; see the notes after them.", "values": {"surface_energy_J_per_m2": 0.92, "ionisation_energy_eV": 4.32, "electron_affinity_eV": 4.15, "ionisation_energy_hse06_eV": 4.43, "electron_affinity_hse06_eV": 3.92, "gap_at_face_eV": 0.17, "tensile_surface_stress_averaged_over_directions_N_per_m": 2.3, "outer_atoms_move_out_from_slab_middle_A": {"Sb": -0.11}}, "structure": {"cell": {"a": 5.845, "c": 11.744}, "sites": [["Be", "4a", 0, 0, 0], ["Ge", "4b", 0, 0, 0.5], ["Sb", "8d", 0.22, 0.25, 0.125]], "relaxed_in": "r²SCAN+rVV10", "starting_structure": "a calculated one from the Alexandria database", "slab": {"atoms": 64, "thickness_A": 20.9, "surface_cell": {"a": 5.85, "b": 13.12, "gamma": 90.0}}}, "ground_state": {"method": "r²SCAN+rVV10", "program": "dft", "energy_above_hull_meV_per_atom": 15, "magnetic_order": "none"}, "notes_on_the_results": {"notes": ["Relaxing forms new Be–Ge bonds of 2.42 Å.", "It moves Be atoms by up to 1.4 Å, so the values are of a face that has rearranged, and may no longer end as it was cut.", "The values leave out spin–orbit coupling, which takes the crystal's gap from 0.17 to 0.00 eV, and can move both band edges. If it inverts the bands, the real face may have states that cross the gap.", "Another cut of this face gives 0.99 J/m², as the mean of its two sides.", "Another cut of this face gives 0.92 J/m², as the mean of its two sides.", "The remaining notes are on the crystal's structure and ground state.", "In r²SCAN+rVV10, a gap as narrow as this crystal's is often half the real one, or less."]}, "run_times": {"this_property": ["The learned potential PET-OMat, first guess at the structure, which DFT may not use (8 atoms): 12 s on 4 vCPUs (AMD EPYC).", "The learned potential PET-OMat, screening and relaxations of candidate slabs, 4 runs (at most 128 atoms): from 40 s (1 face) to 4.9 min (13 faces) on 16 vCPUs (AMD EPYC), summing to 7.7 min.", "r²SCAN+rVV10 single point, 26 runs: from 14 s (16 atoms, 84 k-points) to 3.0 min (64 atoms, 40 k-points, cell with vacuum) on 16 vCPUs (AMD EPYC), summing to 24 min.", "r²SCAN+rVV10 single point, 5 runs: from 14 s (8 atoms, 150 k-points) to 31 s (16 atoms, 105 k-points) on 4 vCPUs (AMD EPYC), summing to 2.0 min.", "r²SCAN+rVV10 single point, 2 runs (8 atoms): 56 s (1,024 k-points) and 1.9 min (1,120 k-points) on 4 vCPUs.", "r²SCAN+rVV10 single point (24 atoms, 64 k-points, cell with vacuum): 44 s on 16 vCPUs (AMD EPYC).", "r²SCAN+rVV10 relaxation in a fixed cell, 11 runs (cell with vacuum): from 25 s (24 atoms, 16 k-points, 5 steps) to 3.7 min (64 atoms, 24 k-points, 4 steps) on 16 vCPUs (AMD EPYC), summing to 15 min.", "r²SCAN+rVV10 single point with band energies, 3 runs (64 atoms, cell with vacuum): from 2.3 min (15 k-points, bands at 18 k-points) to 3.4 min (40 k-points, bands at 17 k-points) on 16 vCPUs (AMD EPYC), summing to 8.1 min.", "r²SCAN+rVV10 single point with band energies, 2 runs (8 atoms, bands at 1 k-point): 7 s (75 k-points) and 10 s (5×5×5 k-mesh) on 4 vCPUs (AMD EPYC).", "HSE06 single point with band energies, 2 runs (8 atoms, 75 k-points): 16 s (bands at 2 k-points) and 23 s (bands at 3 k-points) on 16 vCPUs (AMD EPYC).", "HSE06 single point, 5 runs (cell with vacuum): from 68 s (24 atoms, 9 k-points) to 4.0 min (48 atoms, 6 k-points) on 16 vCPUs (AMD EPYC), summing to 12 min.", "r²SCAN+rVV10 relaxation in a fixed cell (24 atoms, 16 k-points, cell with vacuum, 4 steps): 1.8 min on 4 vCPUs (Intel Xeon 6975P-C).", "r²SCAN+rVV10 relaxation in a fixed cell (24 atoms, 36 k-points, cell with vacuum, 4 steps): 5 s on one H100 GPU.", "Together these used 19 vCPU-hours and 5 s of an H100.", "These runs were for 7 cuts of its faces together."]}}